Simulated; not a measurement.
{"formula": "ScNb2B4", "space_group": "Immm", "property": "optical response and colour of a metal", "method": {"name": "r²SCAN", "program": "dft", "known_error": "In our tests on 21 metals, its reflectance near 633 nm missed the measured one by 4 percentage points in the median, but by 19 to 28 in copper, TiN and AuAl₂, and in an earlier test by 38 in VN."}, "notes": ["The spectrum is that of independent particles, without local fields or spin–orbit coupling. The free electrons' damping isn't calculated, but taken as 0.1 eV. The transitions between bands are smeared by 0.1 eV, and their lifetimes, which would smooth peaks and dips, are left out.", "A reflectance is a flat surface's at normal incidence, and the colour is that of its mirror reflection in daylight. They and ε are means over polarisations. The film is free-standing and has that mean ε, and the sunlight is AM1.5G. The sphere is far smaller than the wavelength, and a value for a range is a mean over photon energy.", "The lowest plasmon is taken as the first energy at which ε₁ rises through zero with an ε₂ under 2, or under 5 if that zero is sharp. The strongest peak of energy loss can lie far higher. Over 8 eV ε₁ often grazes zero, so the plasmon can be many eV wide, and another zero could have counted. Its energy hasn't been tested against measurement."], "structure": {"cell": {"a": 3.13, "b": 3.384, "c": 14.198}, "sites": [["Sc", "2a", 0, 0, 0], ["Nb", "4j", 0.5, 0, 0.185], ["B", "4i", 0, 0, 0.4355], ["B", "4j", 0.5, 0, 0.3673]], "relaxed_in": "r²SCAN", "starting_structure": "a guess, made by putting other elements into another crystal's structure, and relaxing or resizing it with learned potentials"}, "values": {"unscreened_plasma_energy_of_free_electrons_eV": 4.58, "least_unscreened_plasma_energy_over_polarisations_eV": 3.4, "polarisation_of_plasmon_and_onset": "along a", "lowest_plasmon_eV": 21.78, "interband_onset_eV": null, "reflectance_percent": {"450 nm": 49, "550 nm": 47, "633 nm": 48, "650 nm": 48}, "permittivity_at_633_nm": {"ε1": 7.4, "ε2": 18}, "interband_ε2": {"0.5 eV": 36, "0.75 eV": 21, "1 eV": 18, "1.25 eV": 19, "1.5 eV": 19, "2 eV": 18, "3 eV": 16, "5 eV": 10}, "colour_CIELAB": {"L*": 74, "a*": 1, "b*": -1, "C*": 2}, "sunlight_absorbed_by_an_opaque_piece_percent": 47, "daylight_through_a_10_nm_film_percent": 24, "width_of_hyperbolic_range_eV": 0.0, "absorption_of_a_small_sphere_in_water_um2_per_um3": {"400 to 700 nm": 12, "700 to 1350 nm": 5.8}, "mean_interband_ε2_from_800_to_2500_nm": 21}, "ground_state": {"method": "r²SCAN", "program": "dft", "energy_above_hull_meV_per_atom": 11, "magnetic_order": "none"}, "notes_on_the_results": {"notes": ["The free electrons' plasma energy is 4.58 eV (6.2 along a, 3.6 along b and 3.4 along c). The plasmon is given for light polarised along a, where the crystal conducts best. That polarisation's ε₁ first rises through zero at 1.90 eV, but with an ε₂ of 13 that is too damped to count as a plasmon. The lowest zero that is sharp, or has little loss, is the plasmon at 21.78 eV.", "For light polarised along a, the ε₂ of the transitions between bands is already over 1 at 0.3 eV, the lowest energy that is looked at, so no onset is given. A clear window, in which it stays under 1 just above the plasmon, is looked for only where the plasmon lies under 5 eV.", "At 633 nm, depending on the polarisation, it reflects 45% along a, 48% along b and 52% along c, a contrast of 7 points.", "The absorption of a small sphere of it in water has no strong, clear peak between 0.5 and 5 eV, but rises to 45 μm² per μm³ by 5 eV. The sphere's plasmon needs ε₁ near −3.5 and a small ε₂.", "From 3.20 eV to 4.48 eV, ε₁ is negative for one polarisation and positive for another, and that is the widest of several such stretches. But to count as hyperbolic it has to be larger in size than ε₂ in both, and no such range is 0.05 eV wide. Within that stretch it comes nearest at 3.64 eV, where ε is 2.1 + 13i along a, 3.0 + 16i along b and −1.7 + 14i along c."]}, "run_times": {"this_property": ["r²SCAN single point with independent-particle optics (7 atoms, 800 k-points, 41 empty bands, k·p interpolation between the k-points): 13 min on 4 vCPUs (AMD EPYC)."]}}